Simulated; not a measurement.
{"material": "amorphous SiO₂/largely crystalline HfO₂ with an oxide layer of 75% Al and 25% Lu", "family": "dipole layers between amorphous silica and largely crystalline hafnia", "design": {"dopant": "Al", "codopant": "Lu", "share": 25}, "added_cations_1e14_per_cm2": {"Al": 5.44, "Lu": 1.81}, "method": "Learned potentials made this structure. NEP89 quenched the two films, and PET-MAD relaxed them, and then, with every mass set to 25 u, melted the middle of the stack at 5000 K, held it at 3200 K for 4.5 ps, cooled it to 1400 K in 9 ps and then to 100 K, and relaxed it. r²SCAN at 500 eV (PAW, Γ point, dipole correction) then relaxed it for up to 12 steps, towards 0.12 eV/Å. Atoms tagged 0 stayed where the potentials put them, and those tagged 2 moved as one body. The undoped stacks' and crystalline oxides' values were calculated beforehand in the DFT code, with the same PAW files. A threshold shift is the vacuum step of a blank, which is the same stack with a layer of HfO₂, less this stack's.", "check_against_measurements": "This method missed its check: for six elements, differences between mean shifts were 0.32 V off, where 0.25 was allowed and predicting no change gives 0.44. That supports a large change's direction, and not its size. The other quantities are unchecked. Measured with Al alone, in other stacks: +40 mV for each 10¹⁴/cm² (Suarez-Segovia et al., IEEE Electron Device Letters), and +0.12 V for 0.56 nm of its oxide (Zheng et al., IEEE Transactions on Electron Devices, 2022). No measured shift was compared for Lu.", "limits": "There is no silicon channel, gate metal or fixed charge, and the layer was put at the interface by hand. The potentials have no explicit long-range electrostatics. PET-MAD's energies favour large dipoles more than r²SCAN's do, so it probably exaggerates differences between layers. The slab's free faces can set its gap. The melt's height is fixed by an assumed volume for each oxide, which the added thickness mostly repeats.", "note": "This is one small glass. Its step scatters from glass to glass by 0.6 to 1.2 V, depending on the layer, so only the mean of many is a prediction. A state's shares are as the DFT code divides it among the atoms, and another division would give other shares.", "zero_of_the_shifts": "The blank only adds HfO₂ to HfO₂, which should shift nothing, yet its vacuum step lies 0.26 ± 0.05 V from that of the stack with no layer, for an unknown cause. So the zero of these shifts is unsure by about that much, and those from the blank were mostly more negative than the measured ones. This layer's mean shift is negative from the blank and positive from the stack with no layer, so the calculation doesn't show which way it moves a threshold.", "threshold_shift_of_all_cells_V": {"mean": -0.041, "standard_error": 0.077, "cells": 127, "mean_from_the_stack_with_no_layer": 0.223}, "r2SCAN": {"vacuum_step_hafnia_less_silica_eV": -1.329, "slab_gap_eV": 4.158, "highest_filled_state_shares": {"Si": 0.0, "O": 0.95, "Hf": 0.01, "Al": 0.02, "Lu": 0.02}, "lowest_empty_state_shares": {"Si": 0.0, "O": 0.41, "Hf": 0.59, "Al": 0.0, "Lu": 0.0}, "threshold_shift_V": -0.455, "largest_force_left_eV_per_angstrom": 0.067, "dopants": {"Al": {"effective_coordination_number": 4.52, "oxygen_bond_angstrom": 1.828, "share_of_its_oxygens_on_Si": 0.42, "share_of_its_oxygens_on_Hf": 0.58}, "Lu": {"effective_coordination_number": 5.06, "oxygen_bond_angstrom": 2.198, "share_of_its_oxygens_on_Si": 0.64, "share_of_its_oxygens_on_Hf": 0.36}}, "Si_O_Si_bridges": 41, "oxygens_on_one_Si": 14, "O_O_bonds": 0}, "structure_from_the_learned_potentials": {"cell_angstrom": [10.5, 10.5, 29.0], "elements": "Si Si Si O O Si O Si O O O O O Si O Si O Si O O O Si O O Si O O O O O Si Si Si O Si Si O Si O O O O Si O Si O O O O O Si Si O O O Si Si O O O Si O O Si O O O O O O O O O O Hf O Hf Hf Hf O O Hf O O O O O O Hf Hf O Hf Hf O O Hf Hf O O Hf Hf Hf O O O Hf O Hf O Hf Hf O O O O O Hf O O Hf O O O O O O O O O O Hf O O O O O Hf O O Hf O O O Hf Al O O Al Al O O Al Al O O O O O O O Al O Lu Lu", "tags": "01111111100001010101110111110010001100111110011111000000000100001001011121112222112112211221212212122121211122121112112211112121121122212122222111111111111111111111", "positions_angstrom": [[6.223, 4.49, 6.736], [6.035, 4.656, 9.671], [8.77, 2.317, 11.091], [2.062, 2.088, 11.078], [7.946, 8.806, 12.86], [1.602, 5.341, 10.933], [1.114, 4.809, 9.501], [9.616, 8.695, 12.996], [0.782, 4.526, 12.153], [4.187, 0.811, 6.086], [7.568, 8.087, 6.187], [6.368, 3.982, 8.264], [7.666, 4.291, 5.988], [3.853, 5.401, 14.737], [9.73, 7.758, 7.669], [3.406, 1.569, 11.73], [4.166, 2.169, 8.28], [6.06, 0.745, 15.758], [9.373, 4.705, 7.923], [9.97, 1.624, 11.918], [3.268, 0.516, 12.99], [3.48, 9.368, 12.798], [4.89, 8.663, 6.541], [2.914, 8.656, 14.073], [6.554, 8.964, 12.046], [7.316, 5.639, 10.014], [6.787, 10.094, 10.941], [3.964, 2.81, 12.682], [3.679, 10.112, 8.379], [10.27, 10.38, 7.396], [7.421, 0.075, 9.55], [9.988, 9.17, 8.41], [6.169, 7.696, 6.996], [6.127, 0.39, 8.561], [6.269, 6.902, 9.873], [4.351, 4.281, 12.036], [9.416, 6.224, 5.639], [9.2, 7.764, 6.134], [9.546, 3.494, 10.241], [3.126, 4.941, 11.235], [2.341, 6.069, 14.659], [10.366, 8.892, 11.512], [1.231, 8.542, 10.679], [8.571, 9.499, 9.087], [10.389, 3.931, 8.935], [4.99, 5.931, 9.523], [8.122, 1.484, 9.865], [7.744, 2.751, 12.248], [1.388, 6.928, 10.866], [6.578, 1.86, 14.748], [9.216, 4.729, 6.292], [3.746, 9.859, 6.759], [6.428, 7.874, 8.62], [5.076, 3.48, 6.131], [2.205, 9.547, 6.219], [0.645, 10.102, 6.063], [0.906, 2.618, 6.394], [0.977, 9.071, 9.03], [0.717, 1.18, 5.591], [5.489, 3.842, 10.952], [3.995, 2.358, 6.66], [5.842, 6.102, 6.698], [2.51, 2.918, 6.268], [4.596, 0.791, 9.042], [4.416, 0.976, 10.628], [0.59, 2.769, 8.013], [10.373, 3.712, 5.717], [2.613, 9.118, 11.39], [10.183, 8.895, 5.368], [6.213, 7.587, 11.29], [1.166, 2.274, 13.826], [4.672, 5.225, 13.301], [9.766, 4.736, 21.81], [7.547, 4.011, 17.07], [9.251, 3.315, 16.458], [4.604, 6.736, 15.437], [1.017, 0.601, 22.103], [6.266, 8.509, 23.2], [2.762, 3.263, 23.202], [6.266, 9.983, 21.811], [2.299, 3.644, 18.565], [9.568, 2.319, 19.536], [6.265, 2.011, 21.617], [2.77, 0.592, 18.19], [4.619, 6.164, 19.996], [4.514, 1.966, 23.575], [1.016, 1.971, 23.575], [4.431, 8.69, 19.389], [6.644, 4.61, 18.683], [9.765, 3.265, 23.202], [2.767, 9.986, 21.817], [10.079, 7.685, 19.49], [6.262, 3.262, 23.202], [7.833, 0.763, 19.933], [1.016, 7.219, 23.576], [9.769, 8.514, 23.204], [4.584, 10.216, 17.981], [2.766, 2.013, 21.617], [6.402, 8.951, 17.876], [4.515, 0.599, 22.102], [4.513, 5.848, 22.096], [8.093, 10.231, 18.207], [6.269, 7.26, 21.613], [5.203, 3.273, 19.118], [8.011, 1.966, 23.573], [1.422, 9.784, 17.251], [8.204, 7.485, 15.874], [2.852, 2.093, 19.499], [8.017, 7.216, 23.569], [1.015, 5.853, 22.099], [6.316, 7.558, 19.511], [1.012, 4.413, 23.629], [7.679, 5.986, 19.927], [0.962, 1.383, 19.95], [3.297, 8.933, 16.878], [4.514, 4.408, 23.623], [1.121, 5.106, 17.927], [10.042, 6.641, 17.814], [9.772, 2.015, 21.619], [2.766, 8.512, 23.202], [8.233, 8.61, 19.557], [4.773, 0.874, 19.825], [9.784, 9.286, 17.501], [7.719, 3.203, 19.732], [8.014, 4.409, 23.625], [6.163, 6.465, 17.796], [9.768, 9.986, 21.815], [1.02, 8.127, 16.047], [10.048, 3.84, 18.444], [6.265, 4.733, 21.81], [2.962, 7.285, 19.434], [9.232, 1.434, 17.778], [4.517, 7.214, 23.569], [2.764, 7.263, 21.615], [9.776, 7.265, 21.616], [1.045, 6.13, 19.934], [8.014, 5.848, 22.098], [1.29, 8.7, 19.18], [2.762, 4.736, 21.814], [8.015, 0.598, 22.102], [4.518, 9.656, 23.627], [8.014, 9.658, 23.628], [1.018, 9.662, 23.632], [6.328, 7.75, 16.153], [7.986, 2.637, 13.97], [0.388, 4.544, 16.119], [9.182, 1.754, 15.057], [0.827, 2.671, 12.148], [9.814, 7.787, 16.444], [6.488, 0.869, 17.414], [6.317, 9.663, 15.431], [6.29, 2.033, 19.815], [2.739, 7.679, 15.528], [3.712, 3.952, 15.405], [9.982, 7.245, 13.628], [4.449, 0.857, 16.056], [8.815, 4.139, 14.541], [2.606, 6.434, 17.696], [10.138, 9.882, 13.939], [1.323, 0.709, 15.854], [0.137, 0.928, 14.517], [5.119, 9.243, 12.763], [3.073, 2.035, 14.889], [0.124, 5.352, 14.102]]}, "structure_after_r2SCAN": {"cell_angstrom": [10.5, 10.5, 29.0], "elements": "Si Si Si O O Si O Si O O O O O Si O Si O Si O O O Si O O Si O O O O O Si Si Si O Si Si O Si O O O O Si O Si O O O O O Si Si O O O Si Si O O O Si O O Si O O O O O O O O O O Hf O Hf Hf Hf O O Hf O O O O O O Hf Hf O Hf Hf O O Hf Hf O O Hf Hf Hf O O O Hf O Hf O Hf Hf O O O O O Hf O O Hf O O O O O O O O O O Hf O O O O O Hf O O Hf O O O Hf Al O O Al Al O O Al Al O O O O O O O Al O Lu Lu", "tags": "01111111100001010101110111110010001100111110011111000000000100001001011121112222112112211221212212122121211122121112112211112121121122212122222111111111111111111111", "positions_angstrom": [[6.223, 4.49, 6.736], [6.042, 4.68, 9.66], [8.759, 2.235, 11.019], [1.96, 2.143, 10.889], [7.896, 8.798, 12.768], [1.633, 5.444, 10.752], [1.066, 4.94, 9.344], [9.537, 8.828, 12.979], [0.782, 4.693, 11.94], [4.187, 0.811, 6.086], [7.568, 8.087, 6.187], [6.368, 3.982, 8.264], [7.666, 4.291, 5.988], [3.756, 5.623, 14.518], [9.73, 7.758, 7.669], [3.283, 1.668, 11.621], [4.166, 2.169, 8.28], [5.935, 1.133, 15.443], [9.373, 4.705, 7.923], [9.904, 1.556, 11.94], [3.119, 0.66, 12.903], [3.436, 9.531, 12.775], [4.89, 8.663, 6.541], [2.95, 8.845, 14.08], [6.505, 9.083, 11.991], [7.306, 5.67, 10.058], [6.852, 10.247, 10.948], [3.806, 2.933, 12.555], [3.679, 10.112, 8.379], [10.27, 10.38, 7.396], [7.442, 0.104, 9.501], [9.988, 9.17, 8.41], [6.169, 7.696, 6.996], [6.127, 0.39, 8.561], [6.252, 6.93, 9.88], [4.288, 4.357, 11.899], [9.416, 6.224, 5.639], [9.2, 7.764, 6.134], [9.775, 3.377, 10.326], [3.13, 4.955, 10.971], [2.244, 6.283, 14.394], [10.36, 8.848, 11.536], [1.24, 8.61, 10.666], [8.571, 9.499, 9.087], [10.389, 3.931, 8.935], [5.001, 5.95, 9.494], [8.211, 1.511, 9.694], [7.676, 2.843, 11.993], [1.48, 7.021, 10.78], [6.347, 2.322, 14.465], [9.216, 4.729, 6.292], [3.746, 9.859, 6.759], [6.428, 7.874, 8.62], [5.076, 3.48, 6.131], [2.205, 9.547, 6.219], [0.645, 10.102, 6.063], [0.906, 2.618, 6.394], [0.977, 9.071, 9.03], [0.717, 1.18, 5.591], [5.469, 3.843, 10.903], [3.995, 2.358, 6.66], [5.842, 6.102, 6.698], [2.51, 2.918, 6.268], [4.596, 0.791, 9.042], [4.368, 1.021, 10.614], [0.59, 2.769, 8.013], [10.373, 3.712, 5.717], [2.583, 9.23, 11.368], [10.183, 8.895, 5.368], [6.124, 7.716, 11.233], [1.012, 2.603, 13.549], [4.585, 5.388, 13.09], [9.605, 5.185, 21.375], [7.466, 4.388, 16.658], [9.15, 3.598, 16.121], [4.501, 6.945, 15.202], [0.856, 1.05, 21.668], [6.105, 8.958, 22.765], [2.601, 3.712, 22.768], [6.105, 10.432, 21.376], [2.187, 4.085, 18.248], [9.406, 2.674, 19.134], [6.104, 2.46, 21.183], [2.613, 1.048, 17.734], [4.422, 6.612, 19.56], [4.353, 2.415, 23.14], [0.855, 2.42, 23.14], [4.328, 9.159, 19.184], [6.557, 5.025, 18.249], [9.605, 3.714, 22.768], [2.606, 10.435, 21.382], [9.864, 8.022, 18.969], [6.102, 3.71, 22.767], [7.668, 1.165, 19.487], [0.855, 7.668, 23.141], [9.608, 8.962, 22.769], [4.422, 10.625, 17.706], [2.605, 2.462, 21.182], [6.178, 9.372, 17.504], [4.354, 1.048, 21.667], [4.352, 6.296, 21.661], [7.934, 10.582, 17.745], [6.108, 7.708, 21.178], [5.121, 3.706, 18.646], [7.851, 2.415, 23.139], [1.219, 10.141, 16.926], [7.985, 7.865, 15.625], [2.682, 2.488, 19.097], [7.856, 7.665, 23.134], [0.854, 6.301, 21.665], [6.156, 7.984, 19.118], [0.851, 4.862, 23.194], [7.588, 6.433, 19.508], [0.805, 1.744, 19.531], [3.168, 9.18, 16.858], [4.353, 4.856, 23.189], [0.971, 5.467, 17.575], [9.933, 6.977, 17.277], [9.611, 2.464, 21.184], [2.606, 8.96, 22.767], [8.068, 9.03, 19.12], [4.591, 1.344, 19.446], [9.624, 9.598, 17.074], [7.602, 3.626, 19.347], [7.853, 4.858, 23.19], [6.024, 6.88, 17.436], [9.607, 10.435, 21.381], [0.98, 8.517, 15.779], [9.904, 4.208, 18.082], [6.104, 5.182, 21.375], [2.834, 7.784, 18.948], [9.112, 1.777, 17.37], [4.356, 7.663, 23.134], [2.604, 7.712, 21.181], [9.615, 7.714, 21.182], [0.892, 6.54, 19.474], [7.854, 6.297, 21.663], [1.079, 9.09, 18.823], [2.602, 5.184, 21.379], [7.854, 1.046, 21.668], [4.357, 10.105, 23.192], [7.853, 10.107, 23.193], [0.857, 10.11, 23.198], [6.158, 8.162, 15.797], [7.81, 2.959, 13.718], [0.367, 4.682, 15.789], [8.969, 2.018, 14.731], [0.679, 2.84, 11.842], [9.722, 8.114, 15.824], [6.313, 1.318, 17.099], [6.437, 10.122, 15.104], [6.17, 2.46, 19.369], [2.645, 7.82, 15.517], [3.599, 4.188, 15.204], [9.908, 7.511, 13.905], [4.317, 1.03, 15.681], [8.747, 4.42, 14.184], [2.467, 6.796, 17.195], [9.957, 10.072, 13.869], [1.095, 1.052, 15.514], [-0.077, 1.234, 14.128], [5.081, 9.423, 12.689], [2.844, 2.29, 14.721], [0.143, 5.499, 13.86]]}, "run_times": ["melt and quench of 2 cells with the learned potential PET-MAD, 64 runs (164 atoms): 2,126 to 6,002 s each on 4 vCPUs (AMD EPYC, Intel Xeon).", "r²SCAN relaxation, 128 runs (164 atoms): 113 to 1,000 s each on 16 vCPUs (AMD EPYC, Intel Xeon).", "HSE06 single point, 4 runs (164 atoms): 379 to 558 s each on 16 vCPUs (AMD EPYC)."]}